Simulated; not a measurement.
{"material": "amorphous Al₀.₈Ga₀.₂O₁.₂₉N₀.₁₄ on GaN", "family": "amorphous insulators on GaN and silicon carbide", "design": {"channel": "GaN", "host": "Al", "guest": "Ga", "share": 0.2, "nitrogen": 0.1}, "what": "one periodic stack of amorphous Al₀.₈Ga₀.₂O₁.₂₉N₀.₁₄ and GaN(0001), with two interfaces", "formula": "Al44Ga131H18N129O78", "method": "Quenched from the melt with the learned potential PET-MAD, and partly relaxed in r²SCAN with the channel's inner planes held. The barriers use this stack's line-up, HSE06 edges for the channel, and dielectric-dependent PBE0 edges for the vibrating glass. The channel is two mirrored halves, whose backs are capped with hydrogen and face each other across a gap.", "check_against_measurements": {"summary": "Barriers for holes were compared with 18 photoemission values from three groups, mostly of simple oxides on GaN. A change of insulator within one group's values was 0.63 eV off, against 1.03 eV for predicting no change, but among the metal oxides alone it was hardly better than predicting no change. Barriers for electrons failed the same check (1.6 eV off, no better than no change), and oxynitrides, the interface's own dipole and the other properties are unchecked.", "properties": {"barrier for holes": {"bar": "missed, with an error in a change of 0.63 eV, where 0.5 was allowed and predicting no change gives 1.03", "least_change_taken_as_resolved": "0.65 eV"}}, "failed": {"barrier for electrons": "an error in a change of 1.63 eV, against a bar of 0.50 and 1.60 for predicting no change"}}, "known_limit": "Against 12 measured cases on GaN and SiC, ten of this method's conduction edges were within about 0.8 eV, as often high as low. MgO's was about 3 eV too low, and that of an oxide of Al and Ti 1.5 eV too high. So a change in the barrier for electrons between insulators was no better than predicting none.", "caveats": ["By our own rule, a cell is partly crystallised if its cations' strongest Bragg peak is over half a perfect crystal's. Glassy ones have 0.15 to 0.4 of it, and some lie between.", "The hybrid's gaps of these glasses can miss those of real films by about 2 eV either way. Silica's is 9.9 eV against a measured 8.9 (Afanas'ev and Stesmans, 2000), and MgO's barriers on GaN are 2.3 eV for holes and 0.1 for electrons, against a measured 1.2 and 2.8 (Supardan and colleagues, 2019)."], "against_photoemission": "This very pair wasn't compared. In the check's Al₂O₃ on GaN, the insulator's conduction edge over the channel's valence edge is 0.13 eV above the median of 3 series of measurements (whose values span 0.8 eV), and the barrier for holes is within 0.1 eV of the median of 2 series of measurements (whose values span 0.8 eV). Nitrogen moves the valence edge, and this design may miss by another amount.", "quench_ps": 13.8, "partly_crystallised": false, "strongest_bragg_peak_of_the_cations": 0.206, "barriers_ev": {"electrons": 1.718, "holes": 1.247}, "r2scan_gap_at_one_k_point_ev": 0.808, "largest_force_left_ev_angstrom": 0.149, "structure_from_learned_potential": {"lattice_angstrom": [[9.567, 5.524, 0.0], [-9.567, 5.524, 0.0], [0.0, 0.0, 47.271]], "sites_fractional": [["Ga", 0.0031, 0.5026, 0.5929], ["Ga", 0.1691, 0.8368, 0.591], ["Ga", 1.0, 0.0022, 0.5919], ["Ga", 0.1637, 0.3298, 0.5939], ["Ga", 0.3371, 0.6675, 0.5915], ["Ga", 0.3358, 0.1727, 0.5956], ["Ga", 0.5088, 0.5044, 0.5935], ["Ga", 0.6646, 0.8322, 0.5934], ["Ga", 0.5061, 0.0042, 0.598], ["Ga", 0.6698, 0.3361, 0.5968], ["Ga", 0.8347, 0.6712, 0.5922], ["Ga", 0.8354, 0.1669, 0.5913], ["N", 0.1696, 0.668, 0.5794], ["N", 0.339, 0.006, 0.5819], ["N", 0.1697, 0.167, 0.5796], ["N", 0.3353, 0.4968, 0.5809], ["N", 0.5002, 0.8377, 0.5798], ["N", 0.5039, 0.3357, 0.5809], ["N", 0.6695, 0.6707, 0.5787], ["N", 0.8317, 0.9968, 0.5787], ["N", 0.6693, 0.1716, 0.5805], ["N", 0.8354, 0.5024, 0.5807], ["N", 0.0019, 0.8361, 0.5789], ["N", 0.0026, 0.3367, 0.5796], ["Ga", 0.1668, 0.6664, 0.5381], ["Ga", 0.3359, 0.0021, 0.5396], ["Ga", 0.1678, 0.1667, 0.5386], ["Ga", 0.3337, 0.499, 0.5389], ["Ga", 0.5006, 0.8354, 0.5388], ["Ga", 0.5009, 0.3334, 0.5394], ["Ga", 0.6669, 0.6676, 0.5381], ["Ga", 0.8326, 0.9988, 0.538], ["Ga", 0.666, 0.1673, 0.5394], ["Ga", 0.8327, 0.4993, 0.5391], ["Ga", 0.9998, 0.8336, 0.538], ["Ga", 0.0005, 0.3337, 0.5383], ["N", 0.0, 0.5, 0.5251], ["N", 0.1667, 0.8333, 0.5251], ["N", 0.0, 0.0, 0.5251], ["N", 0.1667, 0.3333, 0.5251], ["N", 0.3333, 0.6667, 0.5251], ["N", 0.3333, 0.1667, 0.5251], ["N", 0.5, 0.5, 0.5251], ["N", 0.6667, 0.8333, 0.5251], ["N", 0.5, 0.0, 0.5251], ["N", 0.6667, 0.3333, 0.5251], ["N", 0.8333, 0.6667, 0.5251], ["N", 0.8333, 0.1667, 0.5251], ["Ga", 0.0, 0.5, 0.4837], ["Ga", 0.1667, 0.8333, 0.4837], ["Ga", 0.0, 0.0, 0.4837], ["Ga", 0.1667, 0.3333, 0.4837], ["Ga", 0.3333, 0.6667, 0.4837], ["Ga", 0.3333, 0.1667, 0.4837], ["Ga", 0.5, 0.5, 0.4837], ["Ga", 0.6667, 0.8333, 0.4837], ["Ga", 0.5, 0.0, 0.4837], ["Ga", 0.6667, 0.3333, 0.4837], ["Ga", 0.8333, 0.6667, 0.4837], ["Ga", 0.8333, 0.1667, 0.4837], ["N", 0.1667, 0.6667, 0.4701], ["N", 0.3333, 1.0, 0.4701], ["N", 0.1667, 0.1667, 0.4701], ["N", 0.3333, 0.5, 0.4701], ["N", 0.5, 0.8333, 0.4701], ["N", 0.5, 0.3333, 0.4701], ["N", 0.6667, 0.6667, 0.4701], ["N", 0.8333, 1.0, 0.4701], ["N", 0.6667, 0.1667, 0.4701], ["N", 0.8333, 0.5, 0.4701], ["N", 0.0, 0.8333, 0.4701], ["N", 1.0, 0.3333, 0.4701], ["Ga", 0.1667, 0.6667, 0.4287], ["Ga", 0.3333, 1.0, 0.4287], ["Ga", 0.1667, 0.1667, 0.4287], ["Ga", 0.3333, 0.5, 0.4287], ["Ga", 0.5, 0.8333, 0.4287], ["Ga", 0.5, 0.3333, 0.4287], ["Ga", 0.6667, 0.6667, 0.4287], ["Ga", 0.8333, 1.0, 0.4287], ["Ga", 0.6667, 0.1667, 0.4287], ["Ga", 0.8333, 0.5, 0.4287], ["Ga", 0.0, 0.8333, 0.4287], ["Ga", 1.0, 0.3333, 0.4287], ["N", 0.0, 0.5, 0.4152], ["N", 0.1667, 0.8333, 0.4152], ["N", 0.0, 0.0, 0.4152], ["N", 0.1667, 0.3333, 0.4152], ["N", 0.3333, 0.6667, 0.4152], ["N", 0.3333, 0.1667, 0.4152], ["N", 0.5, 0.5, 0.4152], ["N", 0.6667, 0.8333, 0.4152], ["N", 0.5, 0.0, 0.4152], ["N", 0.6667, 0.3333, 0.4152], ["N", 0.8333, 0.6667, 0.4152], ["N", 0.8333, 0.1667, 0.4152], ["Ga", 0.0, 0.5, 0.3738], ["Ga", 0.1667, 0.8333, 0.3738], ["Ga", 0.0, 0.0, 0.3738], ["Ga", 0.1667, 0.3333, 0.3738], ["Ga", 0.3333, 0.6667, 0.3738], ["Ga", 0.3333, 0.1667, 0.3738], ["Ga", 0.5, 0.5, 0.3738], ["Ga", 0.6667, 0.8333, 0.3738], ["Ga", 0.5, 0.0, 0.3738], ["Ga", 0.6667, 0.3333, 0.3738], ["Ga", 0.8333, 0.6667, 0.3738], ["Ga", 0.8333, 0.1667, 0.3738], ["N", 0.1667, 0.6667, 0.3602], ["N", 0.3333, 1.0, 0.3602], ["N", 0.1667, 0.1667, 0.3602], ["N", 0.3333, 0.5, 0.3602], ["N", 0.5, 0.8333, 0.3602], ["N", 0.5, 0.3333, 0.3602], ["N", 0.6667, 0.6667, 0.3602], ["N", 0.8333, 1.0, 0.3602], ["N", 0.6667, 0.1667, 0.3602], ["N", 0.8333, 0.5, 0.3602], ["N", 0.0, 0.8333, 0.3602], ["N", 1.0, 0.3333, 0.3602], ["H", 0.3333, 1.0, 0.3387], ["H", 0.1667, 0.1667, 0.3387], ["H", 0.3333, 0.5, 0.3387], ["H", 0.5, 0.8333, 0.3387], ["H", 0.6667, 0.6667, 0.3387], ["H", 0.6667, 0.1667, 0.3387], ["H", 0.8333, 0.5, 0.3387], ["H", 0.0, 0.8333, 0.3387], ["H", 1.0, 0.3333, 0.3387], ["Ga", 0.0022, 0.5014, 0.002], ["Ga", 0.1674, 0.8278, 0.0012], ["Ga", 0.9952, 0.9958, 0.0004], ["Ga", 0.1654, 0.3291, 0.0003], ["Ga", 0.3354, 0.6637, 0.0025], ["Ga", 0.3318, 0.162, 0.0009], ["Ga", 0.4977, 0.4941, 0.9996], ["Ga", 0.6625, 0.8279, 0.9987], ["Ga", 0.4978, 0.0001, 0.0013], ["Ga", 0.6687, 0.3323, 0.0005], ["Ga", 0.8304, 0.6647, 0.0003], ["Ga", 0.8309, 0.1666, 0.001], ["N", 0.1709, 0.6663, 0.0155], ["N", 0.3295, 0.9974, 0.0148], ["N", 0.1632, 0.1614, 0.0132], ["N", 0.3319, 0.4929, 0.0145], ["N", 0.5018, 0.8334, 0.0134], ["N", 0.4997, 0.3288, 0.0134], ["N", 0.6628, 0.6635, 0.0136], ["N", 0.8276, 0.996, 0.013], ["N", 0.6674, 0.1673, 0.0142], ["N", 0.8337, 0.5012, 0.0139], ["N", 0.9985, 0.8308, 0.0127], ["N", 0.9997, 0.3306, 0.0141], ["Ga", 0.1675, 0.6669, 0.0559], ["Ga", 0.3328, 0.9998, 0.0554], ["Ga", 0.1663, 0.1662, 0.0549], ["Ga", 0.3333, 0.4986, 0.0553], ["Ga", 0.501, 0.8336, 0.055], ["Ga", 0.5002, 0.3331, 0.0549], ["Ga", 0.6658, 0.6663, 0.0548], ["Ga", 0.832, 0.9991, 0.0547], ["Ga", 0.6671, 0.1672, 0.0553], ["Ga", 0.8333, 0.5003, 0.0551], ["Ga", 0.9999, 0.833, 0.0547], ["Ga", 0.0003, 0.3331, 0.0552], ["N", 0.0, 0.5, 0.0685], ["N", 0.1667, 0.8333, 0.0685], ["N", 0.0, 0.0, 0.0685], ["N", 0.1667, 0.3333, 0.0685], ["N", 0.3333, 0.6667, 0.0685], ["N", 0.3333, 0.1667, 0.0685], ["N", 0.5, 0.5, 0.0685], ["N", 0.6667, 0.8333, 0.0685], ["N", 0.5, 0.0, 0.0685], ["N", 0.6667, 0.3333, 0.0685], ["N", 0.8333, 0.6667, 0.0685], ["N", 0.8333, 0.1667, 0.0685], ["Ga", 0.0, 0.5, 0.1099], ["Ga", 0.1667, 0.8333, 0.1099], ["Ga", 0.0, 0.0, 0.1099], ["Ga", 0.1667, 0.3333, 0.1099], ["Ga", 0.3333, 0.6667, 0.1099], ["Ga", 0.3333, 0.1667, 0.1099], ["Ga", 0.5, 0.5, 0.1099], ["Ga", 0.6667, 0.8333, 0.1099], ["Ga", 0.5, 0.0, 0.1099], ["Ga", 0.6667, 0.3333, 0.1099], ["Ga", 0.8333, 0.6667, 0.1099], ["Ga", 0.8333, 0.1667, 0.1099], ["N", 0.1667, 0.6667, 0.1234], ["N", 0.3333, 1.0, 0.1234], ["N", 0.1667, 0.1667, 0.1234], ["N", 0.3333, 0.5, 0.1234], ["N", 0.5, 0.8333, 0.1234], ["N", 0.5, 0.3333, 0.1234], ["N", 0.6667, 0.6667, 0.1234], ["N", 0.8333, 1.0, 0.1234], ["N", 0.6667, 0.1667, 0.1234], ["N", 0.8333, 0.5, 0.1234], ["N", 0.0, 0.8333, 0.1234], ["N", 1.0, 0.3333, 0.1234], ["Ga", 0.1667, 0.6667, 0.1648], ["Ga", 0.3333, 1.0, 0.1648], ["Ga", 0.1667, 0.1667, 0.1648], ["Ga", 0.3333, 0.5, 0.1648], ["Ga", 0.5, 0.8333, 0.1648], ["Ga", 0.5, 0.3333, 0.1648], ["Ga", 0.6667, 0.6667, 0.1648], ["Ga", 0.8333, 1.0, 0.1648], ["Ga", 0.6667, 0.1667, 0.1648], ["Ga", 0.8333, 0.5, 0.1648], ["Ga", 0.0, 0.8333, 0.1648], ["Ga", 1.0, 0.3333, 0.1648], ["N", 0.0, 0.5, 0.1784], ["N", 0.1667, 0.8333, 0.1784], ["N", 0.0, 0.0, 0.1784], ["N", 0.1667, 0.3333, 0.1784], ["N", 0.3333, 0.6667, 0.1784], ["N", 0.3333, 0.1667, 0.1784], ["N", 0.5, 0.5, 0.1784], ["N", 0.6667, 0.8333, 0.1784], ["N", 0.5, 0.0, 0.1784], ["N", 0.6667, 0.3333, 0.1784], ["N", 0.8333, 0.6667, 0.1784], ["N", 0.8333, 0.1667, 0.1784], ["Ga", 0.0, 0.5, 0.2198], ["Ga", 0.1667, 0.8333, 0.2198], ["Ga", 0.0, 0.0, 0.2198], ["Ga", 0.1667, 0.3333, 0.2198], ["Ga", 0.3333, 0.6667, 0.2198], ["Ga", 0.3333, 0.1667, 0.2198], ["Ga", 0.5, 0.5, 0.2198], ["Ga", 0.6667, 0.8333, 0.2198], ["Ga", 0.5, 0.0, 0.2198], ["Ga", 0.6667, 0.3333, 0.2198], ["Ga", 0.8333, 0.6667, 0.2198], ["Ga", 0.8333, 0.1667, 0.2198], ["N", 0.1667, 0.6667, 0.2333], ["N", 0.3333, 1.0, 0.2333], ["N", 0.1667, 0.1667, 0.2333], ["N", 0.3333, 0.5, 0.2333], ["N", 0.5, 0.8333, 0.2333], ["N", 0.5, 0.3333, 0.2333], ["N", 0.6667, 0.6667, 0.2333], ["N", 0.8333, 1.0, 0.2333], ["N", 0.6667, 0.1667, 0.2333], ["N", 0.8333, 0.5, 0.2333], ["N", 0.0, 0.8333, 0.2333], ["N", 1.0, 0.3333, 0.2333], ["H", 0.3333, 1.0, 0.2549], ["H", 0.1667, 0.1667, 0.2549], ["H", 0.3333, 0.5, 0.2549], ["H", 0.5, 0.8333, 0.2549], ["H", 0.6667, 0.6667, 0.2549], ["H", 0.6667, 0.1667, 0.2549], ["H", 0.8333, 0.5, 0.2549], ["H", 0.0, 0.8333, 0.2549], ["H", 1.0, 0.3333, 0.2549], ["Al", 0.3312, 0.3153, 0.9453], ["O", 0.4033, 0.4426, 0.7895], ["O", 0.2572, 0.9133, 0.9142], ["O", 0.4486, 0.6014, 0.908], ["O", 0.8196, 0.0188, 0.672], ["Al", 0.8261, 0.8264, 0.9433], ["N", 0.9002, 0.6808, 0.7283], ["O", 0.6337, 0.5427, 0.6872], ["N", 0.6732, 0.4956, 0.9074], ["O", 0.2467, 0.7509, 0.6763], ["Ga", 0.9741, 0.01, 0.8873], ["Al", 0.5038, 0.1662, 0.8367], ["Al", 0.9813, 0.2422, 0.7564], ["O", 0.3638, 0.4506, 0.6695], ["O", 0.6589, 0.2565, 0.8577], ["O", 0.9996, 0.9895, 0.6313], ["O", 0.0209, 0.5167, 0.6332], ["O", 0.8423, 0.2047, 0.8665], ["Al", 0.0739, 0.6977, 0.7356], ["O", 0.1471, 0.5979, 0.7233], ["Al", 0.59, 0.1146, 0.8827], ["O", 0.9769, 0.6721, 0.9171], ["O", 0.9734, 0.1576, 0.9104], ["O", 0.9435, 0.4989, 0.8663], ["O", 0.8457, 0.1357, 0.6288], ["O", 0.4224, 0.1097, 0.6877], ["O", 0.1811, 0.8842, 0.723], ["Al", 0.4947, 0.6412, 0.9453], ["O", 0.3559, 0.2049, 0.6358], ["O", 0.8813, 0.1584, 0.727], ["Al", 0.3358, 0.6888, 0.7019], ["Ga", 0.7803, 0.2361, 0.7074], ["O", 0.9239, 0.0365, 0.8509], ["O", 0.7002, 0.3612, 0.961], ["Al", 0.7595, 0.0293, 0.8512], ["N", 0.5378, 0.0306, 0.6377], ["Ga", 0.4098, 0.8645, 0.8555], ["O", 0.6413, 0.963, 0.7655], ["O", 0.6947, 0.9675, 0.8172], ["Ga", 0.852, 0.5182, 0.8991], ["O", 0.2121, 0.2602, 0.8367], ["Al", 0.9978, 0.8795, 0.7117], ["O", 0.9538, 0.9929, 0.9608], ["N", 0.4072, 0.0349, 0.8643], ["O", 0.0383, 0.5289, 0.9647], ["Al", 0.2739, 0.9485, 0.7588], ["Al", 0.5378, 0.953, 0.7968], ["Ga", 0.6441, 0.3174, 0.7935], ["Al", 0.696, 0.5398, 0.651], ["O", 0.148, 0.3261, 0.7418], ["O", 0.6003, 0.9607, 0.8704], ["O", 0.3237, 0.6536, 0.6312], ["Al", 0.2507, 0.287, 0.8752], ["O", 0.3537, 0.3243, 0.9085], ["Al", 0.6723, 0.4974, 0.9457], ["O", 0.1616, 0.3916, 0.8855], ["O", 0.1131, 0.8159, 0.8631], ["Al", 0.8401, 0.3432, 0.8437], ["O", 0.3214, 0.1597, 0.9603], ["O", 0.1029, 0.628, 0.818], ["Al", 0.971, 0.3005, 0.8925], ["N", 0.1619, 0.3173, 0.9581], ["Al", 0.4963, 0.2351, 0.7214], ["O", 0.3966, 0.8534, 0.7165], ["Al", 0.1804, 0.6781, 0.6433], ["Ga", 0.3474, 0.0087, 0.9467], ["O", 0.8165, 0.8645, 0.7182], ["Al", 0.0971, 0.6593, 0.8536], ["Ga", 0.0373, 0.198, 0.822], ["O", 0.8613, 0.8529, 0.7735], ["O", 0.6464, 0.042, 0.7101], ["O", 0.8544, 0.8648, 0.908], ["O", 0.6054, 0.5994, 0.7431], ["Al", 0.9826, 0.1278, 0.6511], ["O", 0.8875, 0.3646, 0.9155], ["Al", 0.4821, 0.4358, 0.7579], ["Al", 0.8614, 0.4169, 0.6539], ["O", 0.1305, 0.1842, 0.6794], ["O", 0.2042, 0.0289, 0.7797], ["O", 0.1355, 0.279, 0.6316], ["Al", 0.2066, 0.5065, 0.7451], ["Ga", 0.7919, 0.9697, 0.7845], ["O", 0.422, 0.4331, 0.8606], ["Al", 0.3881, 0.374, 0.8223], ["O", 0.567, 0.1224, 0.8062], ["N", 0.6775, 0.3602, 0.6377], ["Al", 0.2487, 0.7261, 0.7923], ["N", 0.9798, 0.1228, 0.7855], ["Al", 0.7848, 0.9976, 0.7079], ["O", 0.359, 0.5701, 0.7248], ["Al", 0.0481, 0.0107, 0.7694], ["Ga", 0.2008, 0.2262, 0.7169], ["Al", 0.7487, 0.2531, 0.9395], ["O", 0.6132, 0.1496, 0.9174], ["O", 0.6246, 0.8257, 0.6323], ["O", 0.1377, 0.7609, 0.7697], ["O", 0.9927, 0.3393, 0.8252], ["Al", 0.268, 0.2873, 0.6544], ["O", 0.8047, 0.6682, 0.9608], ["Ga", 0.5102, 0.1769, 0.6507], ["Al", 0.7706, 0.5292, 0.7055], ["O", 0.8153, 0.4085, 0.8108], ["Al", 0.139, 0.7352, 0.9304], ["O", 0.5845, 0.3537, 0.7621], ["O", 0.8424, 0.1837, 0.9609], ["O", 0.1675, 0.0917, 0.8831], ["O", 0.4469, 0.0849, 0.7427], ["Al", 0.7765, 0.7314, 0.7441], ["N", 0.4974, 0.4792, 0.9586], ["O", 0.2022, 0.6147, 0.9202], ["O", 0.5009, 0.0325, 0.9642], ["O", 0.4013, 0.819, 0.8186], ["O", 0.1369, 0.8052, 0.6299], ["O", 0.6862, 0.3368, 0.7131], ["Al", 0.983, 0.1601, 0.9472], ["O", 0.4864, 0.7005, 0.6832], ["O", 0.838, 0.6909, 0.6317], ["N", 0.3984, 0.3339, 0.7231], ["Al", 0.4767, 0.6513, 0.6479], ["O", 0.2042, 0.5552, 0.7806], ["O", 0.1946, 0.8364, 0.9629], ["O", 0.4979, 0.3026, 0.821], ["Al", 0.3079, 0.9194, 0.6946], ["Al", 0.5221, 0.9718, 0.7392], ["O", 0.3528, 0.6359, 0.964], ["O", 0.9483, 0.3725, 0.766], ["O", 0.0477, 0.8778, 0.6781], ["Al", 0.0001, 0.8362, 0.644], ["Al", 0.2838, 0.5757, 0.8925], ["O", 0.0718, 0.0441, 0.7322], ["Al", 0.5102, 0.4761, 0.8938], ["O", 0.8536, 0.5476, 0.6731], ["O", 0.8781, 0.3016, 0.6758], ["Al", 0.2304, 0.9673, 0.8798], ["Ga", 0.1692, 0.4952, 0.9506], ["O", 0.2728, 0.6866, 0.8675], ["O", 0.5523, 0.5525, 0.6316], ["Al", 0.4675, 0.5236, 0.7016], ["Al", 0.017, 0.4654, 0.7974], ["O", 0.6541, 0.7937, 0.9574], ["Al", 0.6876, 0.0011, 0.6459], ["O", 0.3916, 0.8841, 0.7718]]}, "structure_after_r2scan": {"lattice_angstrom": [[9.567, 5.524, 0.0], [-9.567, 5.524, 0.0], [0.0, 0.0, 47.271]], "sites_fractional": [["Ga", 0.0015, 0.5031, 0.5931], ["Ga", 0.1674, 0.8373, 0.5912], ["Ga", 0.9986, 0.0026, 0.5919], ["Ga", 0.1622, 0.3298, 0.5938], ["Ga", 0.3354, 0.6682, 0.5914], ["Ga", 0.3345, 0.1734, 0.5954], ["Ga", 0.5073, 0.5047, 0.5934], ["Ga", 0.6633, 0.8326, 0.5935], ["Ga", 0.5051, 0.005, 0.5979], ["Ga", 0.6685, 0.3369, 0.5967], ["Ga", 0.8332, 0.6716, 0.5921], ["Ga", 0.8336, 0.1667, 0.5915], ["N", 0.1678, 0.6686, 0.5794], ["N", 0.3375, 0.0064, 0.5819], ["N", 0.1684, 0.1673, 0.5795], ["N", 0.3339, 0.4975, 0.5809], ["N", 0.499, 0.838, 0.5797], ["N", 0.5026, 0.3361, 0.5807], ["N", 0.6682, 0.6711, 0.5786], ["N", 0.8306, 0.9971, 0.5787], ["N", 0.6683, 0.1723, 0.5804], ["N", 0.8345, 0.5032, 0.5806], ["N", 0.0007, 0.8365, 0.5789], ["N", 0.0011, 0.3369, 0.5798], ["Ga", 0.1667, 0.6665, 0.5382], ["Ga", 0.3358, 0.0022, 0.5398], ["Ga", 0.1677, 0.1667, 0.5386], ["Ga", 0.3336, 0.499, 0.539], ["Ga", 0.5006, 0.8355, 0.5389], ["Ga", 0.5008, 0.3335, 0.5394], ["Ga", 0.6668, 0.6678, 0.5381], ["Ga", 0.8325, 0.9988, 0.5382], ["Ga", 0.666, 0.1675, 0.5394], ["Ga", 0.8325, 0.4993, 0.5392], ["Ga", 0.9997, 0.8337, 0.5381], ["Ga", 0.0003, 0.3337, 0.5386], ["N", 0.0, 0.5, 0.5251], ["N", 0.1667, 0.8333, 0.5251], ["N", 0.0, 0.0, 0.5251], ["N", 0.1667, 0.3333, 0.5251], ["N", 0.3333, 0.6667, 0.5251], ["N", 0.3333, 0.1667, 0.5251], ["N", 0.5, 0.5, 0.5251], ["N", 0.6667, 0.8333, 0.5251], ["N", 0.5, 0.0, 0.5251], ["N", 0.6667, 0.3333, 0.5251], ["N", 0.8333, 0.6667, 0.5251], ["N", 0.8333, 0.1667, 0.5251], ["Ga", 0.0, 0.5, 0.4837], ["Ga", 0.1667, 0.8333, 0.4837], ["Ga", 0.0, 0.0, 0.4837], ["Ga", 0.1667, 0.3333, 0.4837], ["Ga", 0.3333, 0.6667, 0.4837], ["Ga", 0.3333, 0.1667, 0.4837], ["Ga", 0.5, 0.5, 0.4837], ["Ga", 0.6667, 0.8333, 0.4837], ["Ga", 0.5, 0.0, 0.4837], ["Ga", 0.6667, 0.3333, 0.4837], ["Ga", 0.8333, 0.6667, 0.4837], ["Ga", 0.8333, 0.1667, 0.4837], ["N", 0.1667, 0.6667, 0.4701], ["N", 0.3333, 1.0, 0.4701], ["N", 0.1667, 0.1667, 0.4701], ["N", 0.3333, 0.5, 0.4701], ["N", 0.5, 0.8333, 0.4701], ["N", 0.5, 0.3333, 0.4701], ["N", 0.6667, 0.6667, 0.4701], ["N", 0.8333, 1.0, 0.4701], ["N", 0.6667, 0.1667, 0.4701], ["N", 0.8333, 0.5, 0.4701], ["N", 0.0, 0.8333, 0.4701], ["N", 1.0, 0.3333, 0.4701], ["Ga", 0.1667, 0.6667, 0.4287], ["Ga", 0.3333, 1.0, 0.4287], ["Ga", 0.1667, 0.1667, 0.4287], ["Ga", 0.3333, 0.5, 0.4287], ["Ga", 0.5, 0.8333, 0.4287], ["Ga", 0.5, 0.3333, 0.4287], ["Ga", 0.6667, 0.6667, 0.4287], ["Ga", 0.8333, 1.0, 0.4287], ["Ga", 0.6667, 0.1667, 0.4287], ["Ga", 0.8333, 0.5, 0.4287], ["Ga", 0.0, 0.8333, 0.4287], ["Ga", 1.0, 0.3333, 0.4287], ["N", 0.0, 0.5, 0.4152], ["N", 0.1667, 0.8333, 0.4152], ["N", 0.0, 0.0, 0.4152], ["N", 0.1667, 0.3333, 0.4152], ["N", 0.3333, 0.6667, 0.4152], ["N", 0.3333, 0.1667, 0.4152], ["N", 0.5, 0.5, 0.4152], ["N", 0.6667, 0.8333, 0.4152], ["N", 0.5, 0.0, 0.4152], ["N", 0.6667, 0.3333, 0.4152], ["N", 0.8333, 0.6667, 0.4152], ["N", 0.8333, 0.1667, 0.4152], ["Ga", 0.0, 0.5, 0.3738], ["Ga", 0.1667, 0.8333, 0.3738], ["Ga", 0.0, 0.0, 0.3738], ["Ga", 0.1667, 0.3333, 0.3738], ["Ga", 0.3333, 0.6667, 0.3738], ["Ga", 0.3333, 0.1667, 0.3738], ["Ga", 0.5, 0.5, 0.3738], ["Ga", 0.6667, 0.8333, 0.3738], ["Ga", 0.5, 0.0, 0.3738], ["Ga", 0.6667, 0.3333, 0.3738], ["Ga", 0.8333, 0.6667, 0.3738], ["Ga", 0.8333, 0.1667, 0.3738], ["N", 0.1667, 0.6667, 0.3602], ["N", 0.3333, 1.0, 0.3602], ["N", 0.1667, 0.1667, 0.3602], ["N", 0.3333, 0.5, 0.3602], ["N", 0.5, 0.8333, 0.3602], ["N", 0.5, 0.3333, 0.3602], ["N", 0.6667, 0.6667, 0.3602], ["N", 0.8333, 1.0, 0.3602], ["N", 0.6667, 0.1667, 0.3602], ["N", 0.8333, 0.5, 0.3602], ["N", 0.0, 0.8333, 0.3602], ["N", 1.0, 0.3333, 0.3602], ["H", 0.3333, 1.0, 0.3387], ["H", 0.1667, 0.1667, 0.3387], ["H", 0.3333, 0.5, 0.3387], ["H", 0.5, 0.8333, 0.3387], ["H", 0.6667, 0.6667, 0.3387], ["H", 0.6667, 0.1667, 0.3387], ["H", 0.8333, 0.5, 0.3387], ["H", 0.0, 0.8333, 0.3387], ["H", 1.0, 0.3333, 0.3387], ["Ga", 0.0013, 0.4996, 0.0018], ["Ga", 0.1677, 0.8276, 0.0005], ["Ga", 0.9956, 0.9959, 0.0], ["Ga", 0.1652, 0.3289, 0.9998], ["Ga", 0.3352, 0.6637, 0.0021], ["Ga", 0.3321, 0.1613, 0.0004], ["Ga", 0.4975, 0.4942, 0.9992], ["Ga", 0.6626, 0.8275, 0.9984], ["Ga", 0.4982, 0.9994, 0.001], ["Ga", 0.6686, 0.3324, 0.0002], ["Ga", 0.8305, 0.6645, 1.0], ["Ga", 0.8302, 0.1661, 0.0005], ["N", 0.1705, 0.6659, 0.0152], ["N", 0.3299, 0.9971, 0.0145], ["N", 0.1638, 0.1613, 0.013], ["N", 0.3318, 0.493, 0.0143], ["N", 0.5019, 0.8328, 0.0133], ["N", 0.4996, 0.3288, 0.0132], ["N", 0.663, 0.6634, 0.0135], ["N", 0.8278, 0.9959, 0.0128], ["N", 0.6674, 0.1674, 0.0141], ["N", 0.8336, 0.501, 0.0138], ["N", 0.9991, 0.8308, 0.0124], ["N", 0.9993, 0.329, 0.0141], ["Ga", 0.1675, 0.667, 0.0557], ["Ga", 0.3328, 0.9998, 0.0552], ["Ga", 0.1664, 0.1663, 0.0547], ["Ga", 0.3332, 0.4986, 0.0552], ["Ga", 0.5009, 0.8335, 0.0549], ["Ga", 0.5001, 0.333, 0.0547], ["Ga", 0.6658, 0.6663, 0.0547], ["Ga", 0.8318, 0.9991, 0.0546], ["Ga", 0.6671, 0.1673, 0.0551], ["Ga", 0.8333, 0.5004, 0.055], ["Ga", 1.0, 0.8329, 0.0545], ["Ga", 0.0003, 0.3328, 0.0551], ["N", 0.0, 0.5, 0.0685], ["N", 0.1667, 0.8333, 0.0685], ["N", 0.0, 0.0, 0.0685], ["N", 0.1667, 0.3333, 0.0685], ["N", 0.3333, 0.6667, 0.0685], ["N", 0.3333, 0.1667, 0.0685], ["N", 0.5, 0.5, 0.0685], ["N", 0.6667, 0.8333, 0.0685], ["N", 0.5, 0.0, 0.0685], ["N", 0.6667, 0.3333, 0.0685], ["N", 0.8333, 0.6667, 0.0685], ["N", 0.8333, 0.1667, 0.0685], ["Ga", 0.0, 0.5, 0.1099], ["Ga", 0.1667, 0.8333, 0.1099], ["Ga", 0.0, 0.0, 0.1099], ["Ga", 0.1667, 0.3333, 0.1099], ["Ga", 0.3333, 0.6667, 0.1099], ["Ga", 0.3333, 0.1667, 0.1099], ["Ga", 0.5, 0.5, 0.1099], ["Ga", 0.6667, 0.8333, 0.1099], ["Ga", 0.5, 0.0, 0.1099], ["Ga", 0.6667, 0.3333, 0.1099], ["Ga", 0.8333, 0.6667, 0.1099], ["Ga", 0.8333, 0.1667, 0.1099], ["N", 0.1667, 0.6667, 0.1234], ["N", 0.3333, 1.0, 0.1234], ["N", 0.1667, 0.1667, 0.1234], ["N", 0.3333, 0.5, 0.1234], ["N", 0.5, 0.8333, 0.1234], ["N", 0.5, 0.3333, 0.1234], ["N", 0.6667, 0.6667, 0.1234], ["N", 0.8333, 1.0, 0.1234], ["N", 0.6667, 0.1667, 0.1234], ["N", 0.8333, 0.5, 0.1234], ["N", 0.0, 0.8333, 0.1234], ["N", 1.0, 0.3333, 0.1234], ["Ga", 0.1667, 0.6667, 0.1648], ["Ga", 0.3333, 1.0, 0.1648], ["Ga", 0.1667, 0.1667, 0.1648], ["Ga", 0.3333, 0.5, 0.1648], ["Ga", 0.5, 0.8333, 0.1648], ["Ga", 0.5, 0.3333, 0.1648], ["Ga", 0.6667, 0.6667, 0.1648], ["Ga", 0.8333, 1.0, 0.1648], ["Ga", 0.6667, 0.1667, 0.1648], ["Ga", 0.8333, 0.5, 0.1648], ["Ga", 0.0, 0.8333, 0.1648], ["Ga", 1.0, 0.3333, 0.1648], ["N", 0.0, 0.5, 0.1784], ["N", 0.1667, 0.8333, 0.1784], ["N", 0.0, 0.0, 0.1784], ["N", 0.1667, 0.3333, 0.1784], ["N", 0.3333, 0.6667, 0.1784], ["N", 0.3333, 0.1667, 0.1784], ["N", 0.5, 0.5, 0.1784], ["N", 0.6667, 0.8333, 0.1784], ["N", 0.5, 0.0, 0.1784], ["N", 0.6667, 0.3333, 0.1784], ["N", 0.8333, 0.6667, 0.1784], ["N", 0.8333, 0.1667, 0.1784], ["Ga", 0.0, 0.5, 0.2198], ["Ga", 0.1667, 0.8333, 0.2198], ["Ga", 0.0, 0.0, 0.2198], ["Ga", 0.1667, 0.3333, 0.2198], ["Ga", 0.3333, 0.6667, 0.2198], ["Ga", 0.3333, 0.1667, 0.2198], ["Ga", 0.5, 0.5, 0.2198], ["Ga", 0.6667, 0.8333, 0.2198], ["Ga", 0.5, 0.0, 0.2198], ["Ga", 0.6667, 0.3333, 0.2198], ["Ga", 0.8333, 0.6667, 0.2198], ["Ga", 0.8333, 0.1667, 0.2198], ["N", 0.1667, 0.6667, 0.2333], ["N", 0.3333, 1.0, 0.2333], ["N", 0.1667, 0.1667, 0.2333], ["N", 0.3333, 0.5, 0.2333], ["N", 0.5, 0.8333, 0.2333], ["N", 0.5, 0.3333, 0.2333], ["N", 0.6667, 0.6667, 0.2333], ["N", 0.8333, 1.0, 0.2333], ["N", 0.6667, 0.1667, 0.2333], ["N", 0.8333, 0.5, 0.2333], ["N", 0.0, 0.8333, 0.2333], ["N", 1.0, 0.3333, 0.2333], ["H", 0.3333, 1.0, 0.2549], ["H", 0.1667, 0.1667, 0.2549], ["H", 0.3333, 0.5, 0.2549], ["H", 0.5, 0.8333, 0.2549], ["H", 0.6667, 0.6667, 0.2549], ["H", 0.6667, 0.1667, 0.2549], ["H", 0.8333, 0.5, 0.2549], ["H", 0.0, 0.8333, 0.2549], ["H", 1.0, 0.3333, 0.2549], ["Al", 0.3311, 0.3142, 0.945], ["O", 0.4001, 0.4454, 0.7896], ["O", 0.2603, 0.9154, 0.9134], ["O", 0.4459, 0.6015, 0.9079], ["O", 0.8167, 0.0182, 0.6724], ["Al", 0.8254, 0.8262, 0.9431], ["N", 0.9003, 0.6846, 0.7285], ["O", 0.6309, 0.5462, 0.6873], ["N", 0.6721, 0.4973, 0.9071], ["O", 0.2472, 0.7564, 0.6763], ["Ga", 0.9725, 0.0093, 0.887], ["Al", 0.5015, 0.1678, 0.8362], ["Al", 0.9805, 0.2474, 0.7565], ["O", 0.3597, 0.4531, 0.6684], ["O", 0.6559, 0.2566, 0.8574], ["O", 0.997, 0.989, 0.6311], ["O", 0.0176, 0.519, 0.6333], ["O", 0.8419, 0.2071, 0.8661], ["Al", 0.0738, 0.7012, 0.736], ["O", 0.1492, 0.6035, 0.7233], ["Al", 0.5851, 0.1158, 0.8824], ["O", 0.9788, 0.6744, 0.9167], ["O", 0.9702, 0.1565, 0.9102], ["O", 0.9397, 0.5021, 0.8659], ["O", 0.842, 0.1325, 0.6288], ["O", 0.4217, 0.1131, 0.6879], ["O", 0.1807, 0.887, 0.7232], ["Al", 0.4937, 0.6422, 0.945], ["O", 0.3533, 0.2065, 0.6354], ["O", 0.883, 0.163, 0.727], ["Al", 0.3356, 0.6928, 0.702], ["Ga", 0.7802, 0.24, 0.7079], ["O", 0.9205, 0.0361, 0.851], ["O", 0.6983, 0.3609, 0.9607], ["Al", 0.7572, 0.0307, 0.8516], ["N", 0.5372, 0.0327, 0.6374], ["Ga", 0.408, 0.8651, 0.8556], ["O", 0.642, 0.9668, 0.7657], ["O", 0.6926, 0.9697, 0.8175], ["Ga", 0.851, 0.5196, 0.8992], ["O", 0.2096, 0.2619, 0.8368], ["Al", 0.9971, 0.8821, 0.7124], ["O", 0.9539, 0.993, 0.9605], ["N", 0.405, 0.0358, 0.8636], ["O", 0.0318, 0.5174, 0.9645], ["Al", 0.2737, 0.9516, 0.7591], ["Al", 0.5365, 0.9546, 0.7969], ["Ga", 0.6409, 0.3186, 0.793], ["Al", 0.6932, 0.5414, 0.6512], ["O", 0.1467, 0.3314, 0.7415], ["O", 0.5982, 0.963, 0.8709], ["O", 0.3194, 0.6544, 0.6309], ["Al", 0.2493, 0.288, 0.875], ["O", 0.3534, 0.3244, 0.9083], ["Al", 0.6711, 0.4977, 0.9454], ["O", 0.1586, 0.3912, 0.8854], ["O", 0.1111, 0.8184, 0.8626], ["Al", 0.8371, 0.3456, 0.8435], ["O", 0.3242, 0.1599, 0.9599], ["O", 0.0995, 0.6308, 0.8179], ["Al", 0.9684, 0.2996, 0.8924], ["N", 0.1616, 0.3165, 0.9576], ["Al", 0.4984, 0.2423, 0.7229], ["O", 0.3988, 0.8577, 0.7165], ["Al", 0.1775, 0.6797, 0.6439], ["Ga", 0.3529, 0.0102, 0.9458], ["O", 0.8159, 0.8674, 0.719], ["Al", 0.0938, 0.6612, 0.8534], ["Ga", 0.0348, 0.2021, 0.8222], ["O", 0.8658, 0.8598, 0.7742], ["O", 0.6467, 0.0462, 0.7104], ["O", 0.8525, 0.8644, 0.9078], ["O", 0.6093, 0.6067, 0.7461], ["Al", 0.9793, 0.1265, 0.6514], ["O", 0.883, 0.3627, 0.9151], ["Al", 0.4814, 0.442, 0.7583], ["Al", 0.8587, 0.4197, 0.6545], ["O", 0.1283, 0.187, 0.6796], ["O", 0.206, 0.0332, 0.7803], ["O", 0.1319, 0.2771, 0.6313], ["Al", 0.209, 0.512, 0.7451], ["Ga", 0.7925, 0.9737, 0.7852], ["O", 0.421, 0.4357, 0.8604], ["Al", 0.3853, 0.3758, 0.8223], ["O", 0.5651, 0.1242, 0.8057], ["N", 0.6758, 0.3626, 0.6375], ["Al", 0.2465, 0.7286, 0.7926], ["N", 0.98, 0.1285, 0.7855], ["Al", 0.7851, 0.0009, 0.7086], ["O", 0.3603, 0.5732, 0.7245], ["Al", 0.0503, 0.0166, 0.7701], ["Ga", 0.2001, 0.2298, 0.7173], ["Al", 0.7449, 0.252, 0.9391], ["O", 0.6057, 0.1526, 0.9172], ["O", 0.6208, 0.8251, 0.632], ["O", 0.1373, 0.7653, 0.7699], ["O", 0.9906, 0.3434, 0.8251], ["Al", 0.2643, 0.2873, 0.6544], ["O", 0.8038, 0.668, 0.9606], ["Ga", 0.5091, 0.1781, 0.6511], ["Al", 0.7695, 0.5345, 0.7058], ["O", 0.8115, 0.4106, 0.8106], ["Al", 0.1422, 0.7394, 0.9293], ["O", 0.5793, 0.3527, 0.7613], ["O", 0.8393, 0.1818, 0.9603], ["O", 0.1661, 0.0929, 0.8828], ["O", 0.4453, 0.0871, 0.7426], ["Al", 0.7795, 0.7364, 0.7455], ["N", 0.4963, 0.4797, 0.9582], ["O", 0.2011, 0.6153, 0.92], ["O", 0.5035, 0.0282, 0.9638], ["O", 0.3996, 0.8201, 0.8187], ["O", 0.1328, 0.8051, 0.6299], ["O", 0.6865, 0.3421, 0.7129], ["Al", 0.9814, 0.1596, 0.9469], ["O", 0.4835, 0.7026, 0.6828], ["O", 0.8351, 0.6914, 0.6314], ["N", 0.3991, 0.3407, 0.7228], ["Al", 0.4721, 0.65, 0.6478], ["O", 0.2012, 0.5583, 0.7804], ["O", 0.1976, 0.8365, 0.9623], ["O", 0.4946, 0.3038, 0.8206], ["Al", 0.3094, 0.9243, 0.6953], ["Al", 0.5225, 0.9757, 0.7395], ["O", 0.352, 0.6364, 0.9637], ["O", 0.943, 0.3749, 0.7659], ["O", 0.0416, 0.8795, 0.6784], ["Al", 0.996, 0.836, 0.6445], ["Al", 0.2809, 0.5752, 0.8921], ["O", 0.073, 0.0478, 0.7326], ["Al", 0.5088, 0.4769, 0.8936], ["O", 0.8512, 0.5515, 0.6732], ["O", 0.8761, 0.3041, 0.676], ["Al", 0.229, 0.9691, 0.8792], ["Ga", 0.1687, 0.495, 0.9503], ["O", 0.2691, 0.6862, 0.8673], ["O", 0.5503, 0.5533, 0.6313], ["Al", 0.4609, 0.5223, 0.7005], ["Al", 0.0128, 0.4684, 0.7973], ["O", 0.6536, 0.7936, 0.9573], ["Al", 0.684, 0.9996, 0.6464], ["O", 0.391, 0.8861, 0.7718]]}, "definitions": "The barrier for holes is the channel's valence edge less the insulator's, and that for electrons is the insulator's conduction edge less the channel's. By our own rule, the glass's valence edge passes over one filled level for every 20 anions, which in oxides usually puts it 0.2 to 0.7 eV under the highest, and with nitrogen can put it further. Its conduction edge passes over up to as many empty levels that are spread over fewer than ten atoms.", "run_times": ["r²SCAN and HSE06 on the channel's crystal (4 atoms): 11 s on 16 vCPUs (Intel Xeon).", "melt, quench and vibrations of the glass with PET-MAD, 6 runs (124 atoms): 2,200 to 2,322 s each on 4 vCPUs (AMD EPYC).", "r²SCAN relaxation of the glass in the DFT code, 6 runs (124 atoms): 117 to 654 s each on 16 vCPUs (AMD EPYC, Intel Xeon).", "levels of the glass in the DFT code, once with HSE06 and twice with dielectric-dependent PBE0, 6 runs (124 atoms): 199 to 460 s each on 16 vCPUs (AMD EPYC, Intel Xeon).", "melt and quench of the insulator on the channel with PET-MAD, 10 runs (310 atoms): 1,285 to 2,459 s each on 16 vCPUs (AMD EPYC).", "r²SCAN relaxation of the stack in the DFT code, 10 runs (400 atoms): 300 to 964 s each on 16 vCPUs (AMD EPYC, Intel Xeon)."]}